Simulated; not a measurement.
{"formula": "Y6BiSb2Se3", "space_group": "C2/m", "property": "plasma frequency and Fermi velocity", "method": {"name": "r²SCAN+rVV10", "program": "The DFT code and BoltzTraP2 26.3.1", "known_error": "In our tests on 28 metals, its plasma frequencies missed the measured ones by 13% in the median and were mostly too high, most of all in the magnets Fe and FeSn, at 1.7 and 2.6 times the measured."}, "notes": ["BoltzTraP2 interpolated the bands from 12178 irreducible k-points. The sums over the Fermi surface are at 300 K, without spin–orbit coupling. The plasma frequency is Drude's, unscreened. All electrons are taken to have one mean free path λ, which isn't calculated. Correlations that make electrons heavier are left out."], "structure": {"cell": {"a": 18.425, "b": 4.237, "c": 8.453, "beta": 102.98}, "sites": [["Y", "4i", 0.1648, 0, 0.5888], ["Y", "4i", 0.1713, 0, 0.0789], ["Y", "4i", 0.4978, 0, 0.2617], ["Bi", "2a", 0, 0, 0], ["Sb", "4i", 0.3334, 0, 0.667], ["Se", "2c", 0, 0, 0.5], ["Se", "4i", 0.3341, 0, 0.1672]], "relaxed_in": "r²SCAN+rVV10", "starting_structure": "a calculated one from the Alexandria database"}, "values": {"plasma_frequency_eV": 3.9, "rms_fermi_velocity_1e5_m_per_s": 6.37, "resistivity_times_mean_free_path_1e-16_ohm_m2": 21.4, "lowest_plasma_frequency_eV": 3.71, "highest_plasma_frequency_eV": 4.17, "resistivity_times_mean_free_path_along_best_axis_1e-16_ohm_m2": 19.2, "resistivity_times_mean_free_path_along_worst_axis_1e-16_ohm_m2": 23.0}, "ground_state": {"method": "r²SCAN+rVV10", "program": "dft", "energy_above_hull_meV_per_atom": 13, "magnetic_order": "none"}, "notes_on_the_results": {"notes": ["The plasma frequency is 4.17 eV at 2° from a, 3.82 along b and 3.71 at 2° from the normal to the ab plane, with a root mean square of 3.90. On their own k-mesh, these sums have 0.39 states per eV and atom at the Fermi level.", "The resistivity times λ is 19.2 × 10⁻¹⁶ Ω m² at 7° from a, 22.6 along b and 23.0 at 7° from the normal to the ab plane, with a harmonic mean of 21.4."]}, "run_times": {"this_property": ["r²SCAN+rVV10 single point with band energies, 19 runs (12 atoms, 162 k-points): from 15 s (bands at 80 k-points) to 85 s (bands at 1,739 k-points) on 16 vCPUs (AMD EPYC), summing to 18 min.", "BoltzTraP2, band interpolation and Boltzmann transport, 4 runs (12 atoms, 5 bands): from 4 s (80 irreducible k-points) to 11 s (1,453 irreducible k-points) on 4 vCPUs (Intel Xeon), summing to 26 s.", "BoltzTraP2, band interpolation and Boltzmann transport, 2 runs (12 atoms, 5 bands): 47 s (4,483 irreducible k-points) and 7.8 min (12,178 irreducible k-points) on 32 vCPUs (AMD EPYC).", "Together these used 9.4 vCPU-hours."]}}